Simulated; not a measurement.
{"formula": "RbNaSnO3", "space_group": "C2/c", "property": "relaxed structure and formation energy", "method": {"name": "r²SCAN", "program": "dft", "known_error": "On oxides and halides in our tests, it missed measured formation enthalpies by 0.07 eV per atom and volumes by 1% on average. Its competing phases and elements may have used any of our builds. Put on one zero, their energies agreed within 0.13 meV per atom in nine of ten, but about one magnetic run in fifty ended in another state."}, "notes": ["A learned potential took the relaxation's first steps, and DFT finished it. No distortion of lower symmetry was looked for, except any that an order of spins or orbitals brings, so the crystal may be unstable against one.", "The values with spin–orbit coupling rest on a further run, with no atom moved. All the others leave it out.", "The hull is built from a list of measured and predicted phases of these elements, in the same method. Most of those were relaxed by a learned potential and then loosely by DFT, which in a few left the potential's cell as it was.", "A label such as O1 counts that element's sites, in the structure's order.", "The formation energy is relative to bcc Rb, bcc Na, grey Sn and O₂ molecules.", "Our list of phases has no other structure of this formula, so none was compared.", "The gap in r²SCAN is typically 20 to 30% too narrow, by our tests."], "values": {"formation_energy_eV_per_atom": -1.804, "energy_above_hull_meV_per_atom": 37, "cohesive_energy_eV_per_atom": 4.07, "band_gap_eV": 2.71, "gap_is_direct": true, "least_direct_gap_eV": 2.71, "density_g_per_cm3": 4.68, "volume_Å3_per_atom": 16.26, "magnetic_order": "none", "formation_energy_with_spin_orbit_eV_per_atom": -1.801, "band_gap_with_spin_orbit_eV": 2.71, "least_direct_gap_with_spin_orbit_eV": 2.71, "dimensions_of_bonding": 3, "is_polar": false, "nearest_neighbours_Å": {"Sn–O": 1.93, "Na–O": 2.27, "Rb–O": 2.9}, "neighbours": {"Rb": "8 O at 2.90 to 3.29 Å [distorted RbO₈ cube; 2 more O at 3.80 Å]", "Na": "5 O (1 at 2.27, 2 at 2.38 and 2 at 2.40 Å)", "Sn": "5 O (1 at 1.93, 2 at 2.04 and 2 at 2.11 Å)", "O1": "1 Sn at 1.93 Å, 1 Na at 2.27 Å and 4 Rb (2 at 2.90 and 2 at 2.98 Å)", "O2": "2 Sn at 2.04 and 2.11 Å (99° apart), 2 Na at 2.38 and 2.40 Å and 2 Rb at 3.19 and 3.29 Å"}, "shortest_distances_of_other_pairs_Å": {"Sn–Sn": 3.15, "Na–Sn": 3.36, "Na–Na": 3.39, "Rb–Na": 3.39, "Rb–Sn": 3.62, "Rb–Rb": 3.87}, "lowest_mixture_of_other_formulas": [{"formula": "Na2SnO3", "space_group": "C2/m", "share_of_atoms": 0.5, "formation_energy_eV_per_atom": -1.925, "structure_is_from": "the Materials Project"}, {"formula": "Rb2SnO3", "space_group": "Cmc2_1", "share_of_atoms": 0.5, "formation_energy_eV_per_atom": -1.756, "structure_is_from": "the Materials Project"}], "energy_above_that_mixture_meV_per_atom": 37}, "structure": {"cell": {"a": 5.954, "b": 11.531, "c": 5.732, "beta": 97.31}, "sites": [["Rb", "4e", 0, 0.2361, 0.25], ["Na", "4e", 0, 0.9215, 0.25], ["Sn", "4e", 0, 0.5571, 0.25], ["O", "4e", 0, 0.7246, 0.25], ["O", "8f", 0.2204, 0.4751, 0.4971]], "relaxed_in": "r²SCAN", "before_relaxation": {"source": "a calculated one, made by putting other elements into a structure from the Materials Project or the Crystallography Open Database and relaxing it with the learned potential PET-OMat", "space_group": "C2/c", "cell": {"a": 6.055, "b": 11.776, "c": 5.817, "beta": 97.32}, "sites": [["Rb", "4e", 0, 0.2393, 0.25], ["Na", "4e", 0, 0.9211, 0.25], ["Sn", "4e", 0, 0.5571, 0.25], ["O", "4e", 0, 0.7233, 0.25], ["O", "8f", 0.22, 0.4754, 0.4965]]}}, "notes_on_the_results": {"notes": ["Through its 5 O, Na shares edges with 2 Na and 2 Sn, and corners with 5 Sn. Through its 5 O, Sn shares edges with 2 Na and 2 Sn, and corners with 5 Na. That count leaves out Rb.", "No moments survive from a start with parallel spins.", "The band gap is direct, at Γ. The valence bands are as high at a point near k = (0, 0.48, 0), to within 0.01 eV. Here k is in the reciprocal axes of the conventional cell."]}, "run_times": {"relaxation_and_ground_state": ["The learned potential PET-MAD, first guess at the structure, which DFT may not use (12 atoms): 10 s on 4 vCPUs (AMD EPYC).", "r²SCAN single point, 3 runs (12 atoms): from 8 s (32 k-points) to 18 s (200 k-points) on 4 vCPUs (Intel Xeon), summing to 40 s.", "r²SCAN relaxation (12 atoms, 45 k-points, 5 steps): 6 s on 4 vCPUs (AMD EPYC).", "r²SCAN single point with band energies (12 atoms, 45 k-points, bands at 94 k-points): 8 s on 16 vCPUs (AMD EPYC).", "r²SCAN single point with band energies (12 atoms, 45 k-points, bands at 19 k-points): 10 s on 4 vCPUs (Intel Xeon).", "r²SCAN+SOC single point with band energies (12 atoms, 32 k-points, bands at 11 k-points): 4 s on 16 vCPUs (AMD EPYC).", "Together these used 7.6 vCPU-minutes."]}}